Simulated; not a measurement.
{"material": "amorphous Si₆₈Al₃₂ oxide", "nominal_atomic_percent": {"Al": 11.27, "O": 64.79, "Si": 23.94}, "how_its_cells_were_made": "The learned potential PET-MAD-S 1.6 cooled 6 melts of about 100 atoms (starting temperature 4000 to 4500 K) at 89 to 98 K/ps, with its pressure corrected to DFT's, to 45% of their starting temperature, and then to 300 K in a few ps. VASP, in r²SCAN+rVV10 without spin, then relaxed each glass's atoms and volume at 0 K. Springs kept the hot anions from pairing. So fast a quench leaves more disorder than a real glass has, and the composition may really crystallise or unmix.", "cell": "Number 2 of 6. One cell's values scatter about the glass's.", "atoms_in_the_cell": {"Al": 10, "O": 63, "Si": 24}, "structure": {"method": "A learned potential's quench, last relaxed in r²SCAN+rVV10 by our DFT code.", "cubic_cell_side_angstrom": 11.073, "positions_angstrom": {"Al": [[1.32, 0.38, 5.67], [8.71, 8.92, 3.76], [6.23, 3.57, 8.26], [7.83, 10.42, 10.15], [5.62, 8.99, 5.2], [7.7, 7.18, 9.52], [5.32, 6.44, 4.28], [9.11, 0.57, 1.9], [8.03, 4.87, 6.61], [4.84, 10.31, 10.98]], "O": [[9.81, 8.01, 0.31], [1.76, 4.83, 8.83], [3.63, 7.47, 1.85], [8.53, 0.44, 6.07], [3.59, 9.9, 2.72], [3.51, 3.25, 0.47], [0.38, 6.18, 10.62], [8.91, 9.08, 6.7], [8.04, 5.71, 10.34], [6.03, 3.31, 1.15], [2.35, 5.36, 1.33], [3.6, 9.57, 10.07], [0.36, 7.17, 2.05], [6.81, 5.75, 3.83], [8.7, 6.44, 6.5], [6.58, 10.38, 7.38], [6.15, 10.97, 9.85], [5.3, 8.14, 3.64], [6.51, 1.88, 8.0], [2.1, 1.43, 6.75], [8.86, 10.79, 3.49], [4.06, 1.25, 3.4], [4.7, 10.44, 5.25], [2.14, 4.95, 6.25], [0.95, 6.16, 4.3], [4.56, 1.93, 5.83], [3.99, 5.95, 7.79], [5.53, 7.33, 5.97], [8.35, 3.21, 10.85], [6.18, 4.93, 6.95], [3.71, 5.87, 4.38], [1.24, 8.61, 10.98], [7.73, 1.49, 1.61], [8.04, 8.37, 2.28], [4.24, 0.67, 8.1], [1.55, 3.06, 2.43], [3.68, 3.33, 7.75], [9.18, 7.61, 8.78], [1.98, 8.43, 8.38], [8.75, 10.39, 0.63], [8.21, 3.94, 2.41], [7.29, 9.53, 4.77], [1.13, 9.88, 6.26], [4.37, 0.58, 0.83], [3.12, 6.99, 10.36], [6.55, 1.02, 4.33], [9.52, 5.82, 3.45], [10.23, 4.35, 9.3], [5.44, 3.89, 9.72], [0.0, 7.57, 6.92], [8.73, 10.83, 8.75], [4.85, 5.53, 0.57], [8.33, 4.07, 5.11], [8.0, 4.06, 8.26], [1.96, 0.6, 1.87], [7.52, 8.65, 10.57], [0.86, 1.09, 4.22], [6.29, 7.14, 8.5], [5.52, 9.2, 1.1], [10.2, 8.2, 4.14], [10.57, 1.39, 1.97], [0.96, 3.63, 11.02], [2.42, 7.6, 5.91]], "Si": [[5.83, 0.48, 8.29], [9.5, 7.63, 7.23], [1.38, 8.41, 6.88], [5.48, 6.4, 7.37], [4.95, 3.96, 0.16], [8.51, 8.73, 0.82], [8.26, 10.43, 7.28], [7.78, 0.08, 4.68], [7.6, 3.03, 1.24], [10.79, 6.82, 3.5], [0.59, 4.76, 9.93], [3.58, 1.83, 7.12], [0.23, 7.48, 0.48], [8.2, 4.9, 3.71], [4.94, 0.87, 4.68], [8.68, 4.37, 9.76], [3.52, 0.36, 2.15], [2.49, 8.44, 9.92], [2.1, 3.77, 1.09], [4.55, 8.7, 2.26], [0.92, 1.55, 2.67], [2.32, 6.14, 5.15], [3.48, 6.35, 0.72], [2.87, 4.76, 7.67]]}}, "density": {"method": "The volume that VASP's r²SCAN+rVV10 gave after the learned potential's quench.", "known_error": "It was 4% from the measured density (root mean square) in 45 oxide glasses and dense films.", "g_per_cm3": 2.39}, "thermal_conductivity": {"method": "Calculated by the harmonic theory of Allen and Feldman, in r²SCAN+rVV10 without spin, by our plane-wave PAW DFT code. That relaxed the cell's atoms again at its volume, to 0.003 eV/Å, and found its force constants by perturbation theory, at 500 eV and Γ. They were interpolated to 4×4×4 wavevectors, with the long-ranged forces of the Born charges. A mode's diffusivity sums its couplings to the others by the heat flux, and we gave that sum's delta function a Gaussian's standard deviation of 1.5 meV, which is four spacings of the lower half of the modes. The modes have Bose–Einstein statistics, and the structure is frozen at every temperature. Anharmonicity, the long free paths of sound waves, any electrons' heat and a film's interfaces are left out.", "known_error": "It usually reads low, and it failed its check on films. For about 55 bulk oxide glasses at room temperature, it gave a median 0.8 of the measured value, and 0.65 to 1.1 for eight in ten. About a quarter of those were measured as diffusivities, which we multiplied by our own heat capacities. For 19 oxide and nitride films the median was 0.8 too, but that range was 0.5 to 1.6, and it predicted the changes between one laboratory's films no better than assuming none. In–Zn and In–Ga–Zn oxides read 0.45 to 0.75, and no oxide of Hf or Zr could be checked. Other temperatures are nearly unchecked, and the cold values can be much lower still, as Si₃N₄'s was at 100 K.", "at_300_k_w_per_m_k": 0.958, "along_x_y_and_z_at_300_k_w_per_m_k": [1.01, 0.83, 1.04], "by_temperature_w_per_m_k": {"100 K": 0.462, "150 K": 0.653, "200 K": 0.787, "250 K": 0.885, "300 K": 0.958, "400 K": 1.06, "500 K": 1.12, "600 K": 1.16}}, "dielectric_response": {"method": "Perturbation theory in r²SCAN+rVV10 by our DFT code, on a shifted 2×2×2 mesh, with the ions' part from the harmonic modes at Γ. One soft mode can dominate that part in a cell.", "known_error": "These weren't themselves checked against measurements. In 356 oxide cells both constants were a median 2% above those of a method in VASP, whose static constant erred by about 25% against measured oxides. That one was 1.6 to 1.8 times too high for five of nine films with much La or Zr, and only 0.4 to 0.6 of the four highest measured constants, those of Nb₂O₅, SrTa₂O₆, LaLuO₃ and a bismuth borate.", "electronic_dielectric_constant": 2.27, "static_dielectric_constant": 4.54, "mean_born_charges_e": {"Al": 2.64, "O": -1.63, "Si": 3.18}}, "run_times": ["r²SCAN+rVV10 relaxation, perturbation theory with a field and Allen–Feldman sums in our DFT code (97 atoms): 357 s on 16 vCPUs (AMD EPYC)."]}